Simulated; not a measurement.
{"title": "Mo dissolved in TiN", "series": ["Guests in TiN, between the sites", "Guests in TiN, on the Ti site", "Mo in conducting nitrides, between the sites", "Mo in conducting nitrides, on a metal's site"], "method": "Plane-wave PAW DFT in our DFT code, in a neutral periodic cell of the ideal crystal, of fixed size, at 0 K, with no zero-point energy or spin–orbit coupling. The learned potential PET-OMat-S 1.0 proposed starting structures, and gives none of the values. r²SCAN relaxed them with quicker settings: a 2×2×2 k-mesh, a smearing of 0.2 eV, coarser grids, larger cores for a host's late metals, and plane waves that fade out around 390 eV. r²SCAN's energies are single points at those structures, on a 6×6×6 mesh (interpolated from a coarser one) with that cutoff at 510 eV and a search for lower electronic and magnetic states, and are extrapolated from a smearing of 0.1 eV to none. PBEsol, RPBE and optB86b-vdW gave single points on the coarse mesh, with spin only where r²SCAN has moments and with those structures stretched to each one's own lattice, and take r²SCAN's correction for the mesh.", "definitions": "A solution energy is that of putting one guest atom in the crystal, and is positive where that costs energy. The guest comes from body-centred cubic Mo. A removed host atom goes to a reservoir at either of two limits. Each is where the host meets that pure element (hexagonal close-packed Ti; N₂ gas) or, if that comes first, where the other element's vacancies cost nothing. Each method has its own limits, which are named as in r²SCAN. These are outer bounds, which ignore antisites, the host's other compounds and any that the guest would form. A relaxation volume is by how much the defect would swell a free crystal, from the cell's pressure. The strain energy is roughly what that swelling would take off the solution energy, and hasn't been taken off. A route's highest saddle includes the making of any vacancy, and so is its activation energy in equilibrium, along its easiest direction. Routes and sites that aren't listed aren't compared, and may be lower.", "known_errors": "These solution energies haven't been checked against measurements. Interstitials' barriers in compounds haven't been checked against measurements. In compounds, activation energies were on average 51% off the measured ones, and 9 of 10 were too high. That misses our mark for the values. In tests, a final mesh 1.6 times as dense moved 9 solution energies by 0.03 eV on average (0.9% of their size, and 0.06 eV at most). Cells of twice the size moved 15 solution energies by 0.05 eV on average (1.4% of their size, and 0.19 eV at most). VASP in our DFT code's place moved 9 solution energies by 0.01 eV on average (0.3% of their size, and 0.03 eV at most).", "host": {"name": "TiN", "structure": "rock salt", "space_group": "Fm-3m (225)", "r²SCAN lattice constants, Å": [4.232, 4.232, 4.232], "r²SCAN bulk modulus, GPa": 296, "supercell": "128 sites, at least 11.97 Å from their images", "formation energy, eV per atom": {"r²SCAN": -1.95, "PBEsol": -1.93, "RPBE": -1.52, "optB86b-vdW": -1.94}, "r²SCAN mean Bader charges, e": {"Ti": 1.83, "N": -1.83}, "r²SCAN chemical potentials, in eV from the pure elements'": {"Ti-rich (where N vacancies cost nothing)": {"Ti": -0.89, "N": -3.01}, "N-rich (where Ti vacancies cost nothing)": {"Ti": -3.11, "N": -0.8}}}, "sites": {"on the Ti site": {"solution energy, eV": {"against pure Ti": {"r²SCAN": 3.24, "PBEsol": 3.01, "RPBE": 2.95, "optB86b-vdW": 3.03}, "Ti-rich (where N vacancies cost nothing)": {"r²SCAN": 2.35, "PBEsol": 1.92, "RPBE": 1.96, "optB86b-vdW": 2.09}, "N-rich (where Ti vacancies cost nothing)": {"r²SCAN": 0.14, "PBEsol": -0.62, "RPBE": 0.19, "optB86b-vdW": -0.43}}, "agreement": "r²SCAN, PBEsol, RPBE and optB86b-vdW put its value against pure Ti from 2.95 to 3.24 eV, a spread of 9% of r²SCAN's value.", "in r²SCAN": {"guest's nearest atoms' distances, Å": {"N": [2.17, 2.17, 2.17, 2.17, 2.17, 2.17]}, "guest's Bader charge, e": 1.46, "guest's Bader volume, Å³": 11.5, "guest's moment, μB": 0.0, "relaxation volume, Å³": 1.0, "those distances in the perfect crystal, Å": {"N": [2.12, 2.12, 2.12, 2.12, 2.12, 2.12]}, "guest's distance from the site, Å": 0.0, "largest move of a host atom, Å": 0.05, "strain energy of the fixed cell, eV": 0.0, "atoms around the guest (x y z from it, Å)": "N -2.17 0.00 0.00; N 0.00 0.00 -2.17; N 0.00 -2.17 0.00; N 0.00 2.17 0.00; N 0.00 0.00 2.17; N 2.17 0.00 0.00; Ti -2.10 0.00 -2.10; Ti 0.00 -2.11 -2.10; Ti -2.10 -2.11 0.00; Ti 2.11 2.11 0.00; Ti 0.00 2.11 2.11; Ti 2.11 0.00 2.11; Ti 0.00 2.11 -2.11; Ti -2.11 2.11 0.00; Ti 2.11 0.00 -2.11; Ti -2.11 0.00 2.11; Ti 2.11 -2.11 0.00; Ti 0.00 -2.11 2.11"}}, "added, as an interstitial": {"solution energy, eV": {"r²SCAN": 10.74, "PBEsol": 10.6, "RPBE": 9.92, "optB86b-vdW": 10.38}, "agreement": "r²SCAN, PBEsol, RPBE and optB86b-vdW put it from 9.92 to 10.74 eV, a spread of 8% of r²SCAN's value.", "in r²SCAN": {"form": "The guest lies off the sites, 0.97 Å from the nearest. Empty or shared site: Ti (1.0 Å from the guest). An atom of Ti (2.1 Å from the guest) lies off the sites, 1.91 Å from an atom of N.", "guest's nearest atoms' distances, Å": {"N": [1.95, 1.95, 1.95], "Ti": [2.09, 2.47, 2.47, 2.47]}, "guest's Bader charge, e": 0.7, "guest's Bader volume, Å³": 12.2, "guest's moment, μB": 0.0, "relaxation volume, Å³": 25.2, "atoms around the guest (x y z from it, Å)": "N -1.78 0.56 0.56; N 0.56 -1.78 0.56; N 0.56 0.56 -1.79; Ti 1.21 1.21 1.21; Ti -1.69 -1.69 0.59; Ti -1.69 0.59 -1.70; Ti 0.59 -1.69 -1.69; N -1.60 -1.60 -1.60; N 0.61 0.61 2.91; N 0.61 2.91 0.61; N 2.91 0.61 0.60; Ti -1.55 0.55 2.67; Ti 0.55 -1.55 2.67; Ti -1.55 2.67 0.55; Ti 2.67 -1.55 0.55; Ti 0.55 2.67 -1.55; Ti 2.67 0.55 -1.55; N -1.56 -1.56 2.68; N -1.56 2.68 -1.56; N 2.68 -1.56 -1.56", "strain energy of the fixed cell, eV": 0.49}}}, "compared": {"Ti-rich (where N vacancies cost nothing)": {"lowest of these sites": {"r²SCAN": "Ti site", "PBEsol": "Ti site", "RPBE": "Ti site", "optB86b-vdW": "Ti site"}, "each route's highest saddle over the guest on its lowest site, eV": {"as an interstitial": {"r²SCAN": 9.65, "PBEsol": 9.91, "RPBE": 9.12, "optB86b-vdW": 9.51}, "by Ti vacancies": {"r²SCAN": 6.31, "PBEsol": 6.83, "RPBE": 5.56, "optB86b-vdW": 6.65}}, "lowest of these routes": {"r²SCAN": "by Ti vacancies", "PBEsol": "by Ti vacancies", "RPBE": "by Ti vacancies", "optB86b-vdW": "by Ti vacancies"}}, "N-rich (where Ti vacancies cost nothing)": {"lowest of these sites": {"r²SCAN": "Ti site", "PBEsol": "Ti site", "RPBE": "Ti site", "optB86b-vdW": "Ti site"}, "each route's highest saddle over the guest on its lowest site, or in a pair with a vacancy where that lies lower, eV": {"as an interstitial": {"r²SCAN": 12.0, "PBEsol": 12.57, "RPBE": 11.02, "optB86b-vdW": 12.14}, "by Ti vacancies": {"r²SCAN": 4.23, "PBEsol": 4.42, "RPBE": 3.93, "optB86b-vdW": 4.26}}, "such a pair's depth under the lowest site, with its vacancy paid for and with no clusters, eV": {"on Ti sites": {"r²SCAN": 0.13, "PBEsol": 0.13, "RPBE": 0.13, "optB86b-vdW": 0.12}}, "lowest of these routes": {"r²SCAN": "by Ti vacancies", "PBEsol": "by Ti vacancies", "RPBE": "by Ti vacancies", "optB86b-vdW": "by Ti vacancies"}}}, "run_times": ["r²SCAN relaxation of the perfect supercell, in our DFT code (128 atoms): 56 s on 16 vCPUs (AMD EPYC).", "r²SCAN single points at the full cutoff, on the fine mesh with a search for lower electronic states, and on the coarse mesh, in our DFT code, 5 runs (128 to 129 atoms): 344 to 625 s each on 32 vCPUs (AMD EPYC, Intel Xeon).", "single points in PBEsol, RPBE, optB86b-vdW, in our DFT code, 3 runs (128 to 129 atoms): 128 to 720 s each on 8 vCPUs (AMD EPYC).", "relaxations of a reference crystal or molecule in each functional, in our DFT code, 8 runs (1 to 2 atoms): 6 to 13 s each on 8 vCPUs (AMD EPYC).", "a search for single sites' forms with the learned potential PET-OMat-S 1.0, which only proposes structures (128 atoms): 51 s on 4 vCPUs (Intel Xeon).", "r²SCAN relaxations of one site, in our DFT code (128 atoms): 206 s on 8 vCPUs (AMD EPYC).", "a search for forms and paths with the learned potential PET-OMat-S 1.0, which only proposes structures (129 atoms): 923 s on 8 vCPUs (Intel Xeon).", "a stretch of the search for the lowest path, which is many r²SCAN relaxations and elastic bands, in our DFT code, 2 runs (129 atoms): 1,363 to 3,397 s each on 16 vCPUs (AMD EPYC).", "single points in HSE06, in our DFT code (129 atoms): 51 s on one H200."]}